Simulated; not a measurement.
{"formula": "Pr2CuO4", "space_group": "I4/mmm", "property": "phonon spectrum", "method": {"name": "harmonic phonons by finite displacements in r²SCAN", "program": "Our DFT code for the forces and phonopy 4.13 for the interpolation, with our own scripts for the force constants and sums", "known_error": "In our tests of r²SCAN on magnetic insulators, mostly with a U, the highest optical frequency at Γ, without any longitudinal shift, was typically 1% from the measured one and at worst 35% (17 crystals), and the entropy, which lacks the spins' part, up to 22% too low (4)."}, "notes": ["The force constants are from frozen waves at 5 distinct wavevectors, on a superlattice that is at least 7 Å across.", "Its magnetic state has less symmetry than its space group, as has any distortion that comes with it, which can split modes, and where it makes two kinds of one named point, the softer is listed.", "The LO–TO splitting is from Born charges and ε∞ found by perturbation theory in our DFT code with PBEsol+U, on the crystal as relaxed in PBEsol+U, with a U of 7 eV on Cu, so the longitudinal modes and the highest frequency are less sure than the rest.", "The optical frequencies at Γ are without the shift of the longitudinal modes.", "On a superlattice under 10 Å across the displacements may be off by 5% or more, since it has few of the long waves on which they rest.", "The sums over the modes are given whether or not the crystal survives to each temperature, and leave out anharmonicity, thermal expansion and the spins' part.", "The sums also lack the part of the 4f electrons that are held in the core.", "An instability between the calculated wavevectors could be missed, as could a weak one to a uniform strain.", "The Debye temperature is that of a Debye spectrum with the same mean frequency, and can lie far from the usual one, which rests on the sound waves.", "The dispersion's lines are in the reciprocal axes of the conventional cell, and run from Γ up to the wave that doubles the primitive cell. A point with * is interpolated, which is least sure for the lowest branches, and can make a real mode imaginary. At ζ = 0 the longitudinal modes have their shift for that direction. On a superlattice under 10 Å across, a low mode with * can be off by half or more, as one was in our test of HfVGe. The moments make some equivalent directions unlike. Each line is only one of those, and its indices don't say which.", "Wavevectors q are in the reciprocal axes of the conventional cell.", "Our tests of these vibrations against measurement had no crystal with a partly filled 4f shell in the core.", "The remaining notes are on the crystal's structure and ground state.", "Pr is calculated as trivalent, with its 4f electrons held in the core, so their moment and levels are left out. Its PAW file is pslibrary's, regenerated with an added f projector that was set by agreement with VASP.", "Pr's filled 4f level can really lie above the anions' bands, and narrow the gap greatly.", "r²SCAN can choose the wrong magnetic order, or give one to a crystal that really has none."], "caution": "The crystal's structure or ground state is in some doubt; see the notes after the results.", "structure": {"cell": {"a": 3.975, "c": 12.43}, "sites": [["Pr", "4e", 0, 0, 0.3514], ["Cu", "2a", 0, 0, 0], ["O", "4c", 0, 0.5, 0], ["O", "4d", 0, 0.5, 0.25]], "relaxed_in": "r²SCAN", "starting_structure": "a measured one from the Crystallography Open Database"}, "values": {"has_imaginary_modes": false, "highest_frequency_cm-1": 588, "optical_frequencies_at_gamma_cm-1": [124, 124, 124, 124, 135, 232, 271, 274, 289, 289, 342, 361, 361, 462, 462, 506, 506, 507], "highest_longitudinal_frequency_at_gamma_cm-1": 553, "frequencies_at_zone_boundary_cm-1": {"q = (0, 0, 1)": [55, 55, 86, 86, 122, 133, 141, 141, 181, 203, 299, 299, 354, 354, 380, 410, 461, 461, 508, 508, 562], "q = (1/2, 0, 1/2)": [99, 104, 107, 108, 144, 178, 190, 198, 225, 238, 284, 295, 319, 392, 400, 429, 433, 443, 444, 515, 526], "q = (1/2, 1/2, 0)": [108, 108, 125, 131, 155, 178, 193, 195, 256, 264, 272, 274, 302, 317, 326, 337, 346, 388, 495, 578, 587]}, "dispersion_cm-1": {"(ζ, 0, 0)": {"ζ = 0": [0, 0, 0, 124, 124, 124, 132, 135, 232, 271, 274, 289, 331, 342, 361, 399, 462, 506, 506, 507, 543], "ζ = 1/4*": [41, 75, 119, 119, 130, 150, 167, 169, 211, 261, 287, 287, 325, 352, 385, 436, 449, 458, 489, 518, 520], "ζ = 1/2*": [84, 104, 107, 124, 142, 178, 184, 203, 225, 235, 284, 299, 317, 389, 403, 429, 433, 441, 446, 516, 525], "ζ = 3/4*": [79, 87, 105, 111, 137, 152, 164, 185, 189, 209, 292, 311, 318, 376, 382, 434, 448, 480, 490, 493, 523], "ζ = 1": [55, 55, 86, 86, 122, 133, 141, 141, 181, 203, 299, 299, 354, 354, 380, 410, 461, 461, 508, 508, 562]}, "(ζ, ζ, 0)": {"ζ = 0": [0, 0, 0, 124, 124, 124, 132, 135, 232, 271, 274, 289, 331, 342, 361, 399, 462, 506, 506, 507, 543], "ζ = 1/8*": [23, 48, 97, 121, 136, 139, 149, 150, 219, 273, 275, 276, 338, 345, 366, 431, 441, 478, 487, 523, 540], "ζ = 1/4*": [50, 86, 134, 143, 161, 162, 170, 199, 207, 250, 269, 278, 320, 368, 371, 389, 425, 431, 480, 545, 549], "ζ = 3/8*": [83, 111, 142, 151, 152, 169, 185, 198, 248, 254, 261, 275, 314, 330, 357, 359, 371, 383, 493, 570, 573], "ζ = 1/2": [108, 108, 125, 131, 155, 178, 193, 195, 256, 264, 272, 274, 302, 317, 326, 337, 346, 388, 495, 578, 587]}, "(0, 0, ζ)": {"ζ = 0": [0, 0, 0, 124, 124, 124, 124, 143, 232, 271, 289, 289, 342, 361, 361, 408, 462, 462, 506, 506, 553], "ζ = 1/4*": [17, 17, 39, 114, 114, 132, 132, 142, 229, 255, 291, 291, 351, 360, 360, 409, 462, 462, 507, 507, 554], "ζ = 1/2*": [34, 34, 76, 103, 103, 137, 137, 141, 220, 222, 294, 294, 358, 358, 366, 409, 462, 462, 507, 507, 558], "ζ = 3/4*": [48, 48, 92, 92, 106, 138, 140, 140, 193, 209, 297, 297, 355, 355, 377, 410, 461, 461, 507, 507, 561], "ζ = 1": [55, 55, 86, 86, 122, 133, 141, 141, 181, 203, 299, 299, 354, 354, 380, 410, 461, 461, 508, 508, 562]}}, "density_of_states": {"bin_width_cm-1": 40, "percent_of_modes": [0, 3, 9, 13, 12, 6, 8, 6, 9, 8, 6, 6, 5, 6, 2]}, "mean_frequency_cm-1": 285, "mean_frequency_by_element_cm-1": {"Pr": 148, "Cu": 200, "O": 375}, "debye_temperature_of_the_mean_frequency_K": 547, "widest_gap_cm-1": 0, "zero_point_energy_meV_per_atom": 53.0, "vibrational_free_energy_meV_per_atom": {"50 K": 53, "100 K": 51, "200 K": 40, "298 K": 20, "600 K": -79, "1000 K": -268}, "vibrational_entropy_J_per_K_mol_atoms": {"50 K": 1.5, "100 K": 5.9, "200 K": 15.4, "298 K": 23.1, "600 K": 38.9, "1000 K": 51.3}, "isochoric_heat_capacity_J_per_K_mol_atoms": {"50 K": 3.6, "100 K": 9.7, "200 K": 17.5, "298 K": 20.9, "600 K": 23.8, "1000 K": 24.5}, "isochoric_specific_heat_at_298_K_J_per_g_K": 0.357, "mean_on_site_force_constant_N_per_m": {"Pr": 223, "Cu": 172, "O": 145}, "rms_displacement_along_one_axis_at_298_K_Å": {"Pr": 0.068, "Cu": 0.069, "O": 0.083}, "rms_displacement_along_one_axis_at_0_K_Å": {"Pr": 0.032, "Cu": 0.039, "O": 0.057}, "rms_displacement_by_axis_at_298_K_Å": {"Pr": {"c": 0.071, "perpendicular to c": 0.067}, "Cu": {"c": 0.08, "perpendicular to c": 0.062}, "O": {"c": 0.096, "perpendicular to c": 0.076}}}, "measured": ["The measured highest zone-centre phonon that isn't an LO mode is 505 cm⁻¹, an A2u mode, at room temperature, on a single crystal (quoted by Homes et al., arXiv:cond-mat/0105445, 2001).", "A measured frequency includes anharmonicity, which a harmonic one leaves out, and a mode that the measurement doesn't see can lie higher.", "Measured: Debye temperature 361 K (single crystal, calorimetric, small-mass calorimetry).", "Measured: highest zone-centre phonon 505 cm⁻¹ (T' structure, body-centred tetragonal, 300 K, infrared reflectance)."], "ground_state": {"method": "r²SCAN", "program": "our DFT code", "energy_above_hull_meV_per_atom": 0, "magnetic_order_without_4f_moments": "antiferromagnetic"}, "notes_on_the_results": {"notes": ["The zone's boundary is listed only where a wave doubles the cell. The softest mode there has 91% of its kinetic energy on Pr, and moves the atoms mostly perpendicular to c.", "The spectrum has no gap wider than 6 cm⁻¹.", "The forces are those of its calculated antiferromagnetic order at 0 K.", "The remaining notes are on the crystal's structure and ground state.", "Without a U, the gap in r²SCAN of a compound with moments on an open d shell can be several times too narrow."]}, "run_times": {"this_property": ["Our DFT code, r²SCAN single point, 36 runs (spin-polarised): from 19 s (14 atoms, 256 k-points) to 1.8 min (28 atoms, 128 k-points) on 16 vCPUs (AMD EPYC), summing to 40 min.", "Our DFT code, PBEsol+U single point, 6 runs (14 atoms, spin-polarised): from 8 s (36 k-points, light settings) to 32 s (256 k-points) on 4 vCPUs (AMD EPYC), summing to 98 s.", "Our DFT code, PBEsol+U search for the lowest filling of the orbitals, 2 runs (14 atoms, 3×3×3 k-mesh, spin-polarised, light settings): 8 to 11 s each on 4 vCPUs (AMD EPYC).", "Our DFT code, PBEsol+U relaxation (14 atoms, 96 k-points, spin-polarised, 7 steps): 37 s on 16 vCPUs (AMD EPYC).", "Our DFT code, PBEsol+U single point with band energies, 3 runs (14 atoms, 200 k-points, spin-polarised): from 11 s (bands at 49 k-points) to 15 s (bands at 128 k-points) on 16 vCPUs (AMD EPYC), summing to 37 s.", "Our DFT code, PBEsol+U DFPT permittivity and Born charges with their ground state (14 atoms, 200 k-points, 800-point k-mesh for the field's response in a reduced basis, spin-polarised): 5.3 min on 16 vCPUs (AMD EPYC).", "phonopy, phonon spectrum and thermal properties from given force constants (7 atoms): 2 s on 4 vCPUs (AMD EPYC).", "phonopy, phonon density of states from given force constants (7 atoms): 1 s on 4 vCPUs (AMD EPYC).", "phonopy, phonon dispersion from given force constants (7 atoms): 1 s on 4 vCPUs (AMD EPYC).", "Together these used 13 vCPU-hours."]}}